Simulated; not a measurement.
{"formula": "TiGeSe", "space_group": "P4/nmm", "property": "Bader charges", "method": {"name": "r²SCAN, with Bader's analysis of the density", "program": "our DFT code", "known_error": "In our tests on over 100 crystals, our DFT code's and VASP's mean charges of an element differed by 0.01 e in the median, and by about 0.3 e at most, in perchlorates, where our DFT code's match a calculation with all the electrons."}, "notes": ["A Bader charge is not an oxidation state: in a salt it's usually smaller, and in an alloy it also counts how the atoms share the space.", "Our own script averages the atoms' charges, and gives any maximum of the density on a bond between two like atoms of a non-metal or metalloid to those atoms.", "Electrons between the atoms, as in an electride, count as an atom's unless the density has a maximum there."], "values": {"mean_charges_e": {"Ti": 1.51, "Ge": -0.51, "Se": -1.0}, "mean_basin_volumes_Å3": {"Ti": 10.2, "Ge": 17.9, "Se": 23.1}}, "structure": {"origin_choice": 2, "cell": {"a": 3.598, "c": 7.914}, "sites": [["Ti", "2c", 0.25, 0.25, 0.2623], ["Ge", "2a", 0.75, 0.25, 0], ["Se", "2c", 0.25, 0.25, 0.6221]], "relaxed_in": "r²SCAN", "starting_structure": "a calculated one from the Alexandria database"}, "ground_state": {"method": "r²SCAN", "program": "our DFT code", "energy_above_hull_meV_per_atom": 51, "magnetic_order": "none"}, "run_times": {"this_property": ["Our DFT code, r²SCAN single point with Bader charges (6 atoms, 968 k-points): 16 s on 4 vCPUs (AMD EPYC)."]}}